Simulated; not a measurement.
{"step": "RhO(CH2CHCH2)* → RhO* + CH2CHCH2*", "face": "Rh(100)", "about": "Part of a network of reactions for the thermal atomic layer deposition of Rh on itself. The slab was cut from the crystal at rev-vdW-DF2's lattice (a = 3.811 Å), and is 7.6 Å thick, with its lowest 60% of atoms held. In rev-vdW-DF2 its surface energy is 14% above that of the lowest face that was tried, (111). In rev-vdW-DF2's tests of this slab with Cl, CO and an adatom, a finer k-mesh than the energies' moved an energy of adsorption by up to 0.01 eV (0.6%), a wider cell (where the site was the same) by 0.007 eV (0.4%), and more held layers by 0.02 eV (1.1%), where the percentages are of those energies' mean size.", "method": "Plane-wave PAW DFT in our DFT code. rev-vdW-DF2 made the structures and vibrations, from starts that learned potentials proposed, and r²SCAN+rVV10, optB88-vdW and RPBE are single points on those structures. optB88-vdW is close kin to rev-vdW-DF2, so their agreement shows little, and RPBE has no dispersion, so it binds large fragments too weakly. A star marks what is adsorbed. Each fragment is alone in its cell on a clean face, where a film that grows is crowded and rough. Energies are electronic, with no zero-point energy unless they say so. The slab is Rh80, with its lowest 48 atoms held, in a cell of 1.16 nm² by 22.5 Å, with a dipole correction. Its k-mesh is 2×2 shifted for structures and 3×3 for energies, which are extrapolated from a Gaussian smearing of 0.2 eV. Each energy had a search for lower electronic states. rev-vdW-DF2's also tested for a magnet, and the other methods have spin only where it found one. Wavenumbers are with the slab held still, so by the reduced mass the stretch of a bond to one of its atoms is too low, by up to about half where that atom is much the lighter. Reactants and products are each at their lowest found, and apart, from runs that aren't among those timed here. Atoms count as bonded within 1.22 times the sum of their covalent radii plus 0.1 Å, and hollows of different stacking aren't told apart.", "search": "The learned potential PET-MAD began 32 scans, and refined the lowest, which it also tried at 24 other places. Another learned potential climbed from 32 copies of the lowest tops. DFT tried 2 of the lowest paths, and a lower one may exist. Moves between sites and conformers are taken to be faster than the step. One calculator jumped between all these structures, which is the likely cause of any warning on its trajectory's energy.", "known_errors": ["Against 15 barriers of small molecules on Ru, Rh, Ir and NiAl, derived from measurements (three are those of functionals that match molecular beams, one of them RPBE), the mean absolute error was 0.41 eV (46% of the mean size) in rev-vdW-DF2, 0.50 (55%) in r²SCAN+rVV10, 0.35 (39%) in optB88-vdW and 0.16 (18%) in RPBE. On average rev-vdW-DF2 put the 7 from the gas 0.56 eV (77%) too low, the 5 splittings on the surface 0.29 eV (31%) too low and the 3 recombinations 0.28 eV (22%) too high. In rev-vdW-DF2, 29 differences between them of over 0.2 eV (0.87 on average) were 58% off, and 86% had the right sign. So rev-vdW-DF2 missed our pass mark (0.2 eV and 25%, with differences under 50% off and 85% right in sign). RPBE met it. Trends between faces are barely tested. No measured case had a halogen, a precursor or a large ligand, or was on Mo or a silicide.", "In all 26 whole reactions that were checked against tabulated enthalpies (of metal halides, carbonyls and RuO₄), all four methods put the way from the gaseous precursor to the film too far uphill, by a mean 1.6 to 1.9 eV a molecule (47% to 57% of the mean size). Their spread doesn't show this error, and how it's shared among the steps is unknown.", "A random 162 steps were searched again on PET-MAD alone, about three times as hard and from another seed. In rev-vdW-DF2 its top was over 0.1 eV lower (about 14% of a typical barrier) in 24, and that much higher in 11. Only 10 of the lower ones were converged saddles that lead to the products, and those were at most 0.5 eV lower.", "As a test of the program alone, VASP made r²SCAN+rVV10 single points on the same structures for 1099 steps of smaller fragments without spin. Its barriers differed from our DFT code's by a mean 0.004 eV (0.6% of their mean size), and by at most 0.03."], "outcome": "The top is a saddle that was converged on DFT's forces, with a negative curvature along its mode. DFT relaxations from its two sides gave the structures before and after it. Those could stop at 0.05 eV/Å, so either may be a shelf and no true minimum.", "top_above_the_reactants_eV": {"rev-vdW-DF2": 0.32, "r²SCAN+rVV10": 0.34, "optB88-vdW": 0.29, "RPBE": 0.29, "range": "0.05 eV, 16% of their mean size (0.05 eV without RPBE)"}, "reaction_energy_eV": {"rev-vdW-DF2": 0.01, "r²SCAN+rVV10": 0.01, "optB88-vdW": -0.02, "RPBE": -0.08, "range": "0.09 eV, of values near zero (0.03 eV without RPBE)", "signs": "too near zero to tell"}, "rates": {"about": "By transition-state theory, at kT/h over the highest in free energy of the top and the two sides, with no tunnelling, diffusion or count of equivalent paths. Where two fragments meet, a constant is per site, and is to be multiplied by both coverages. The adsorbate's atoms vibrate harmonically on a rigid slab, with imaginary modes and those under 50 cm⁻¹ raised to that, which understates the entropy of what is loosely bound.", "°C": [200, 300, 400], "forward": {"rev-vdW-DF2_zero_point_change_to_the_top_eV": -0.04, "rev-vdW-DF2_prefactor_over_the_top_at_300_°C_per_s": "1.0e+13", "log10_rate_constant_per_s": {"rev-vdW-DF2": [10.0, 10.5, 11.0], "r²SCAN+rVV10": [9.7, 10.3, 10.8], "optB88-vdW": [10.2, 10.8, 11.2], "RPBE": [10.2, 10.8, 11.2], "range": [0.5, 0.5, 0.4], "range_without_RPBE": [0.5, 0.5, 0.4]}}, "backward": {"rev-vdW-DF2_zero_point_change_to_the_top_eV": -0.05, "rev-vdW-DF2_prefactor_over_the_top_at_300_°C_per_s": "2.4e+12", "log10_rate_constant_per_s": {"rev-vdW-DF2": [9.6, 10.1, 10.5], "r²SCAN+rVV10": [9.3, 9.9, 10.3], "optB88-vdW": [9.6, 10.1, 10.4], "RPBE": [9.0, 9.6, 10.0], "range": [0.6, 0.5, 0.5], "range_without_RPBE": [0.3, 0.2, 0.2]}}}, "in_rev-vdW-DF2": {"apart": {"RhO(CH2CHCH2)*": "Rh to 4 Rh; C to 1 Rh (×3); O to 2 Rh", "RhO*": "Rh to 4 Rh; O to 2 Rh", "CH2CHCH2*": "C to 1 Rh (×2); C to 2 Rh"}, "along_the_path": {"before": {"eV_against_the_top_on_the_structures_mesh": -0.31, "parting_Rh1–C7_Å": 2.33, "bonded": "Rh to 4 Rh; C to 1 Rh (×3); O to 2 Rh"}, "top": {"eV_against_the_top_on_the_structures_mesh": 0.0, "parting_Rh1–C7_Å": 3.09, "bonded": "Rh to 4 Rh; C to 1 Rh (×2); C to 2 Rh; O to 2 Rh"}, "after": {"eV_against_the_top_on_the_structures_mesh": -0.19, "parting_Rh1–C7_Å": 4.05, "bonded": "Rh to 4 Rh; C to 1 Rh (×3); O to 2 Rh"}}, "at_the_top": {"bonds_to_the_slab_Å": {"Rh1–Rh(s)": [2.54, 2.55, 2.62, 2.62], "C2–Rh(s)": [2.11], "C5–Rh(s)": [2.18], "C7–Rh(s)": [2.26, 2.38], "O10–Rh(s)": [2.0, 2.02]}, "own_bonds_Å": {"C2–C5": 1.46, "C5–C7": 1.44, "C7–H9": 1.15, "Rh1–O10": 1.95}, "bader_charge_e": -0.73, "bader_charges_e": {"Rh1": 0.23, "C2": -0.11, "C5": -0.07, "C7": -0.18, "O10": -0.76}, "work_function_eV": {"clean": 5.37, "with_it": 4.78}, "d_band_centre_of_the_bonded_atoms_when_clean_eV": -1.7, "largest_move_of_a_slab_atom_Å": 0.16, "wavenumbers_cm-1": "130i 100 112 114 122 146 278 334 372 376 412 458 486 604 671 800 871 909 943 955 1122 1142 1302 1349 1392 2338 2925 3002 3029 3059", "structure_Å": "Rh1 0.00 0.00 1.74; C2 0.86 -3.88 2.11; H3 1.36 -4.75 2.55; H4 1.31 -2.92 2.44; C5 -0.59 -3.92 2.12; H6 -1.06 -4.82 2.53; C7 -1.41 -2.74 1.99; H8 -2.42 -2.76 2.41; H9 -0.87 -1.78 2.31; O10 0.00 1.93 1.49; Rh(s) -1.45 -1.30 0.09; Rh(s) -1.42 1.49 0.12; Rh(s) 1.36 -1.27 0.02; Rh(s) 1.40 1.51 0.12; Rh(s) 1.33 -3.93 0.05; Rh(s) -1.37 -3.96 0.08"}}, "run_times": ["a search for a fragment's poses with the learned potential PET-MAD (90 atoms): 1,268 s on 16 vCPUs (Intel Xeon).", "a search for a step's saddles with the learned potential PET-MAD (90 atoms): 2,440 s on 16 vCPUs (Intel Xeon).", "rev-vdW-DF2 search for a saddle and its ends in our DFT code, with the learned potential PET-MAD choosing the steps, 2 runs (90 atoms): 757 to 789 s each on 16 vCPUs (AMD EPYC).", "rev-vdW-DF2 relaxation of a slab in our DFT code (80 atoms): 67 s on 16 vCPUs (Intel Xeon).", "rev-vdW-DF2 single point on a slab in our DFT code, with a search for lower electronic states, 3 runs (80 to 90 atoms): 26 to 531 s each on 16 vCPUs (AMD EPYC).", "r²SCAN+rVV10 single point on a slab in our DFT code, with a search for lower electronic states, 2 runs (80 to 90 atoms): 226 to 309 s each on 16 vCPUs (AMD EPYC, Intel Xeon).", "optB88-vdW single point on a slab in our DFT code, with a search for lower electronic states, 2 runs (80 to 90 atoms): 98 to 251 s each on 16 vCPUs (Intel Xeon).", "RPBE single point on a slab in our DFT code, with a search for lower electronic states, 2 runs (80 to 90 atoms): 41 to 57 s each on 16 vCPUs (AMD EPYC, Intel Xeon).", "searches for saddles and their ends with a learned potential, and not DFT (90 atoms): 10 s on one shared H100.", "rev-vdW-DF2 force constants of an adsorbate by finite differences in our DFT code, 2 runs (90 atoms): 971 to 1,690 s each on 16 vCPUs (Intel Xeon)."]}